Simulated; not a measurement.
{"formula": "Sc2VFe3", "space_group": "P6_3/mmc", "property": "magnetic moments under pressure", "method": {"name": "r²SCAN, from cells of slightly less and more volume with the shape and atoms relaxed, at 0 K", "program": "dft", "known_error": "In our tests of r²SCAN on three strongly magnetic metals, the net moment's fall with pressure was within 12% of the measured one in two of them, but three times too small in YFe₂, and in 29 crystals whose d ln m/d ln V was 1 or more, another meta-GGA found no magnetic order in half, and typically differed by a factor of two in the rest."}, "notes": ["The remaining notes are on the crystal's structure and ground state.", "r²SCAN puts the magnetic metals Cr, Fe and Co too low in energy beside many of their compounds, so one that has been made can seem unstable, most of all where that element is among its competing phases.", "r²SCAN can give a metal moments that are too large, or that the real one lacks, and can choose the wrong order."], "structure": {"cell": {"a": 5.098, "c": 8.135}, "sites": [["Sc", "4f", "1/3", "2/3", 0.0646], ["V", "2a", 0, 0, 0], ["Fe", "6h", 0.8282, 0.6564, 0.25]], "relaxed_in": "r²SCAN", "starting_structure": "a calculated one from the Alexandria database"}, "values": {"log_moment_slope_with_log_volume": 1.48, "hydrostatic_bulk_modulus_GPa": 96.3}, "ground_state": {"method": "r²SCAN", "program": "dft", "energy_above_hull_meV_per_atom": 5, "magnetic_order": "ferrimagnetic"}, "notes_on_the_results": {"notes": ["With 2% less and more volume (steps of 0.02 in ln V), and the shape and atoms relaxed, in the same magnetic order, the pressure changes by +1.99 and −1.87 GPa, which is a bulk modulus of 96.3 GPa. Each 1% of volume changes a by 0.29% and c by 0.41%.", "The integral of the spin density's size, which is 1.99 μB per atom, changes by −3.07% when squeezed and by +2.83% when stretched, so d ln m/d ln V is 1.48. The net moment changes by −0.058 and +0.063 μB per formula unit."]}, "run_times": {"this_property": ["r²SCAN relaxation in a fixed cell, 7 runs (12 atoms, 600 k-points, spin-polarised): from 19 s (1 step) to 36 s (4 steps) on 16 vCPUs (AMD EPYC), summing to 3.0 min."]}}